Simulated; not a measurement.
{"material": "P6/mmm ThNi₂(10-10) on Pbcn FeAl₃Si₂(110)", "family": "joints between two conductors", "design": {"substrate": "FeAl3Si2", "film": "ThNi2", "fit": 1}, "method": "One abrupt interface between two stoichiometric slabs in vacuum, at 0 K, with the film strained to the substrate. Indices are on the axes of each space group's standard setting. Each crystal was relaxed beforehand in r²SCAN+rVV10 in VASP. The learned potential PET-MAD ranked its faces and endings, and with D3 chose the arrangement, and but for magnetic metals and some other magnets set the film's thinning and inner displacements and each slab's far face, which DFT holds as they are. r²SCAN+rVV10 in our DFT code (PAW, 480 eV, dipole correction) relaxed up to 6 Å on each side of the interface, and the same atoms of each slab alone, for up to three pairs of endings. The values are those of the pair with the highest work of separation less the cost of its two cuts, which is the potential's.", "check_against_measurements": {"summary": "The works were compared with published values for 30 pairs. The 6 pairs of solid elements, whose values rest on estimated surface energies, were 0.27 J/m² off (root mean square), but the 24 of a metal on a carbide, nitride or boride, mostly measured as liquid drops and then raised by 28% (the median by which the solid metals' calculated surface energies exceed their liquids' measured surface tensions), were 1.3 J/m² too high on average, and their differences hardly beat predicting none (1.15 against 1.26 J/m²). The work functions of 41 faces, nearly all of elements, were 0.31 eV off, and 0.11 eV too low on average. Works between other compounds, and the distance, are unchecked. About a fifth of the library was added after this comparison: most of its magnets, ordered alloys and semimetals, every crystal of over 24 atoms, and those with Pr, Nd or a noble gas.", "properties": {"work of separation": {"bar": "missed, with an error in a change of 1.18 J/m², against a bar of 0.45 and 1.44 for predicting no change", "least_change_taken_as_resolved": "1.45 J/m²"}, "contact potential": {"bar": "missed, with an error in a change of 0.41 eV, against a bar of 0.30 and 0.82 for predicting no change", "least_change_taken_as_resolved": "0.45 eV"}}}, "known_limit": "Where a line on other endings gives only their values, their warnings weren't printed. Such an ending may have a field, charge in its bands, next to no gap or rearranged atoms, as about half of those in a test of junctions did.", "warnings": ["Nothing tests whether the two crystals would react, or whether this interface could be grown. Other faces, endings or oxygen contents can give very different values."], "caution": "Some of these results are doubtful; see the notes after them.", "substrate": {"formula": "FeAl3Si2", "space_group": "Pbcn", "lattice_lengths_A": [6.012, 6.014, 9.382], "face": "(110)", "cells_in_the_ending": 1, "outer_planes_before_relaxing": "Al₄Si₄, Al₂Si₂ at 1.3 Å, Fe₄Al₄ at 2.2 Å, Al₂Si₂ at 3.0 Å", "bare_work_function_eV": 4.63}, "film": {"formula": "ThNi2", "space_group": "P6/mmm", "lattice_lengths_A": [4.066, 4.066, 3.759], "face": "(10-10)", "cells_in_the_ending": 1, "outer_planes_before_relaxing": "Ni, Ni at 1.2 Å, Th at 2.3 Å", "note": "The lattice lengths are the unstrained crystal's, and the bare levels the strained film's.", "bare_work_function_eV": 4.7}, "fit": "10 cells of ThNi₂(10-10) on 2 of FeAl₃Si₂(110), with [1-210] along [1-10], in 159.6 Å² and 264 atoms; the film is strained by +4.6% and −0.2% in the plane and −4.1% along its normal", "values": {"work_of_separation_J_per_m2": 4.39, "shortest_distance_across_A": 2.15, "contact_potential_eV": 0.07}, "standard_errors": {}, "definitions": {"work_of_separation_J_per_m2": "The energy to part the interface into two relaxed slabs, with the film still strained.", "shortest_distance_across_A": "The shortest distance between an atom of the substrate and one of the film.", "contact_potential_eV": "The film's work function less the substrate's, on the bare faces that join."}, "search": ["the learned potential PET-MAD, with D3's dispersion, relaxed 48 placings of 6 pairs of endings, and has a work of separation of 4.50 J/m² for this one", "FeAl₃Si₂ ends, before relaxing and in one cell of its face, in Al₄Si₄, Al₂Si₂ at 1.3 Å, Fe₄Al₄ at 2.2 Å, Al₂Si₂ at 3.0 Å", "ThNi₂ ends, before relaxing and in one cell of its face, in Ni, Ni at 1.2 Å, Th at 2.3 Å"], "other_endings": ["in the same DFT with FeAl₃Si₂ ending in Al₂Si₂, Fe₄Al₄ at 1.0 Å, Al₂Si₂ at 1.8 Å, which ranks 0.47 J/m² behind: contact potential +0.27 eV and work of separation 3.91 J/m² (its joined cell's furthest atom, of Al, moved 2.66 Å; less sure, for a rearranged joined cell and a rearranged bare slab)", "in the same DFT with FeAl₃Si₂ ending in Al₂Si₂, Fe₄Al₄ at 1.0 Å, Al₂Si₂ at 1.8 Å and ThNi₂ ending in Ni, Th at 1.2 Å, Ni at 2.3 Å, which ranks 0.79 J/m² behind: contact potential −0.22 eV and work of separation 3.53 J/m² (its joined cell's furthest atom, of Ni, moved 2.18 Å; less sure, for a rearranged joined cell)"], "bonding": "shortest distance across 2.15 Å (Ni–Si, the film's atom first); contacts within 1.17 times their covalent radii and 0.7 Å of both atoms' shortest: Ni–Si 21.3 per nm² at 2.15–2.69 Å, Ni–Al 26.3 per nm² at 2.30–2.85 Å, Ni–Fe 1.9 per nm² at 2.64–2.69 Å", "structure": {"cell_A": [[8.503, 0.0, 0.0], [0.0, 18.764, 0.0], [0.0, 0.0, 38.4]], "symbols": "Al Al Si Si Fe Fe Al Al Al Al Fe Fe Si Si Al Al Si Si Al Al Al Al Si Si Al Al Si Si Fe Fe Al Al Al Al Fe Fe Si Si Al Al Si Si Al Al Al Al Si Si Al Al Si Si Fe Fe Al Al Al Al Fe Fe Si Si Al Al Si Si Al Al Al Al Si Si Al Al Si Si Fe Fe Al Al Al Al Fe Fe Si Si Al Al Si Si Al Al Al Al Si Si Al Al Si Si Fe Fe Al Al Al Al Fe Fe Si Si Al Al Si Si Al Al Al Al Si Si Al Al Si Si Fe Fe Al Al Al Al Fe Fe Si Si Al Al Si Si Al Al Al Al Si Si Th Ni Ni Th Ni Ni Th Ni Ni Th Ni Ni Th Ni Ni Th Ni Ni Th Ni Ni Th Ni Ni Th Ni Ni Th Ni Ni Th Ni Ni Th Ni Ni Th Ni Ni Th Ni Ni Th Ni Ni Th Ni Ni Th Ni Ni Th Ni Ni Th Ni Ni Th Ni Ni Th Ni Ni Th Ni Ni Th Ni Ni Th Ni Ni Th Ni Ni Th Ni Ni Th Ni Ni Th Ni Ni Th Ni Ni Th Ni Ni Th Ni Ni Th Ni Ni Th Ni Ni Th Ni Ni Th Ni Ni Th Ni Ni Th Ni Ni Th Ni Ni Th Ni Ni Th Ni Ni", "substrate_atoms": 144, "positions_from_the_learned_potential_A": [[6.35, 8.01, 7.17], [2.1, 6.08, 7.15], [6.36, 1.52, 7.54], [2.1, 3.17, 7.53], [4.19, 7.02, 8.04], [8.45, 7.05, 8.04], [4.17, 18.75, 7.77], [8.43, 4.71, 7.77], [0.03, 0.02, 7.73], [4.28, 4.67, 7.73], [4.26, 2.34, 8.16], [0.02, 2.36, 8.16], [2.06, 7.97, 8.68], [6.31, 6.1, 8.67], [2.13, 1.18, 8.99], [6.38, 3.51, 8.98], [4.92, 7.91, 10.05], [0.66, 6.17, 10.05], [7.52, 8.16, 10.03], [3.28, 5.92, 10.03], [5.21, 1.23, 10.1], [0.96, 3.46, 10.1], [7.8, 1.49, 10.15], [3.55, 3.21, 10.15], [2.1, 8.08, 11.24], [6.35, 6.0, 11.23], [2.15, 1.5, 11.52], [6.4, 3.19, 11.52], [8.45, 7.04, 12.17], [4.2, 7.04, 12.17], [8.5, 0.0, 12.22], [4.25, 4.69, 12.22], [4.25, 0.0, 12.22], [8.5, 4.69, 12.22], [0.05, 2.35, 12.27], [4.3, 2.35, 12.27], [6.34, 7.93, 12.92], [2.09, 6.14, 12.92], [6.4, 1.28, 13.18], [2.15, 3.41, 13.18], [0.69, 7.9, 14.29], [4.93, 6.14, 14.25], [3.25, 8.08, 14.27], [7.51, 5.99, 14.26], [0.99, 1.27, 14.36], [5.26, 3.39, 14.31], [3.56, 1.47, 14.34], [7.82, 3.21, 14.33], [6.26, 8.03, 15.46], [2.08, 5.92, 15.47], [6.44, 1.54, 15.79], [2.18, 3.18, 15.78], [4.2, 7.03, 16.35], [8.46, 6.95, 16.36], [4.37, 0.04, 16.36], [8.41, 4.66, 16.32], [8.42, 0.06, 16.45], [4.28, 4.65, 16.31], [4.32, 2.34, 16.51], [0.07, 2.37, 16.49], [2.08, 7.92, 17.08], [6.3, 6.02, 17.1], [2.26, 1.24, 17.51], [6.46, 3.34, 17.6], [5.02, 7.89, 18.41], [0.82, 6.13, 18.51], [7.1, 6.95, 19.33], [3.5, 5.95, 18.4], [4.86, 1.14, 18.81], [0.91, 3.54, 18.43], [0.05, 1.24, 18.81], [3.92, 3.48, 18.62], [6.35, 17.39, 7.17], [2.1, 15.46, 7.15], [6.36, 10.9, 7.54], [2.1, 12.55, 7.53], [4.19, 16.4, 8.04], [8.45, 16.44, 8.04], [4.17, 9.37, 7.77], [8.43, 14.09, 7.77], [0.03, 9.4, 7.73], [4.28, 14.06, 7.73], [4.26, 11.72, 8.16], [0.02, 11.74, 8.16], [2.06, 17.35, 8.68], [6.31, 15.48, 8.67], [2.13, 10.56, 8.99], [6.38, 12.89, 8.98], [4.92, 17.29, 10.05], [0.66, 15.56, 10.05], [7.52, 17.55, 10.03], [3.28, 15.3, 10.03], [5.21, 10.62, 10.1], [0.96, 12.85, 10.1], [7.8, 10.87, 10.15], [3.55, 12.59, 10.15], [2.1, 17.46, 11.24], [6.35, 15.38, 11.23], [2.15, 10.88, 11.52], [6.4, 12.57, 11.52], [8.45, 16.42, 12.17], [4.2, 16.42, 12.17], [8.5, 9.38, 12.22], [4.25, 14.07, 12.22], [4.25, 9.38, 12.22], [8.5, 14.07, 12.22], [0.05, 11.73, 12.27], [4.3, 11.73, 12.27], [6.34, 17.31, 12.92], [2.09, 15.52, 12.92], [6.4, 10.66, 13.18], [2.15, 12.79, 13.18], [0.68, 17.33, 14.31], [4.97, 15.5, 14.31], [3.32, 17.47, 14.24], [7.55, 15.31, 14.35], [0.95, 10.66, 14.37], [5.2, 12.85, 14.43], [3.54, 10.87, 14.37], [7.8, 12.64, 14.38], [6.37, 17.48, 15.43], [2.2, 15.17, 15.4], [6.36, 10.83, 15.74], [2.17, 12.61, 15.82], [4.21, 16.44, 16.31], [8.43, 16.45, 16.41], [4.16, 9.37, 16.39], [0.12, 14.1, 16.62], [8.27, 9.28, 16.37], [4.21, 14.08, 16.8], [4.26, 11.68, 16.53], [0.0, 11.7, 16.44], [2.1, 17.38, 16.47], [6.39, 15.43, 17.03], [1.9, 10.49, 17.15], [6.51, 12.79, 17.35], [3.57, 17.29, 18.43], [0.32, 15.76, 18.75], [6.77, 17.63, 18.33], [2.72, 14.39, 19.06], [5.51, 10.63, 18.42], [0.55, 12.72, 18.83], [8.09, 10.49, 18.59], [3.29, 11.48, 18.83], [2.51, 14.31, 31.25], [0.39, 16.17, 30.57], [2.52, 16.18, 29.3], [0.39, 14.3, 28.1], [6.78, 16.18, 26.96], [0.4, 16.18, 25.95], [2.52, 14.31, 24.78], [0.5, 16.2, 23.66], [2.55, 16.17, 22.44], [0.4, 14.37, 21.54], [6.89, 16.4, 20.31], [1.01, 17.9, 18.36], [6.76, 14.31, 31.25], [4.64, 16.17, 30.57], [6.77, 16.18, 29.3], [4.64, 14.3, 28.1], [2.53, 16.18, 26.96], [4.65, 16.18, 25.95], [6.77, 14.31, 24.78], [4.62, 16.16, 23.64], [6.83, 16.19, 22.69], [4.82, 14.34, 21.48], [2.24, 16.41, 20.03], [4.9, 15.59, 18.77], [2.51, 18.06, 31.25], [0.39, 1.16, 30.57], [2.52, 1.17, 29.3], [0.39, 18.06, 28.1], [6.78, 1.17, 26.96], [0.4, 1.17, 25.95], [2.52, 18.06, 24.78], [0.44, 1.13, 23.62], [2.48, 1.07, 22.13], [0.43, 18.04, 21.45], [6.85, 0.49, 20.09], [2.34, 2.31, 19.81], [6.76, 18.06, 31.25], [4.64, 1.16, 30.57], [6.77, 1.17, 29.3], [4.64, 18.06, 28.1], [2.53, 1.17, 26.96], [4.65, 1.17, 25.95], [6.77, 18.06, 24.78], [4.5, 1.08, 23.62], [6.68, 1.1, 22.51], [4.69, 17.89, 21.41], [2.78, 0.1, 19.78], [6.4, 2.82, 19.93], [2.51, 3.05, 31.25], [0.39, 4.91, 30.57], [2.52, 4.93, 29.3], [0.39, 3.05, 28.1], [6.78, 4.92, 26.96], [0.4, 4.92, 25.95], [2.52, 3.05, 24.78], [0.14, 4.9, 23.6], [2.46, 4.93, 22.57], [0.29, 2.95, 21.6], [7.93, 4.82, 19.8], [2.19, 4.84, 19.95], [6.76, 3.05, 31.25], [4.64, 4.91, 30.57], [6.77, 4.93, 29.3], [4.64, 3.05, 28.1], [2.53, 4.92, 26.96], [4.65, 4.92, 25.95], [6.77, 3.05, 24.78], [4.73, 4.99, 23.6], [6.67, 4.86, 21.93], [4.41, 3.02, 21.65], [2.34, 7.55, 19.61], [5.58, 5.05, 19.32], [2.51, 6.8, 31.25], [0.39, 8.67, 30.57], [2.52, 8.68, 29.3], [0.39, 6.8, 28.1], [6.78, 8.67, 26.96], [0.4, 8.68, 25.95], [2.52, 6.8, 24.78], [0.57, 8.68, 23.6], [2.57, 8.79, 21.88], [0.57, 6.81, 21.65], [6.58, 9.13, 19.8], [0.34, 8.39, 18.54], [6.76, 6.8, 31.25], [4.64, 8.67, 30.57], [6.77, 8.68, 29.3], [4.64, 6.8, 28.1], [2.53, 8.67, 26.96], [4.65, 8.68, 25.95], [6.77, 6.8, 24.78], [4.53, 8.63, 23.58], [6.81, 8.66, 22.42], [4.6, 6.85, 21.47], [1.75, 10.02, 19.59], [3.94, 9.3, 19.71], [2.51, 10.55, 31.25], [0.39, 12.42, 30.57], [2.52, 12.43, 29.3], [0.39, 10.55, 28.1], [6.78, 12.43, 26.96], [0.4, 12.43, 25.95], [2.52, 10.55, 24.78], [0.34, 12.45, 23.66], [2.54, 12.5, 22.79], [0.28, 10.6, 21.61], [6.92, 11.99, 19.88], [7.05, 14.32, 19.13], [6.76, 10.55, 31.25], [4.64, 12.42, 30.57], [6.77, 12.43, 29.3], [4.64, 10.55, 28.1], [2.53, 12.43, 26.96], [4.65, 12.43, 25.95], [6.77, 10.55, 24.78], [4.76, 12.47, 23.65], [6.82, 12.51, 22.36], [4.74, 10.7, 21.64], [2.36, 12.53, 20.48], [4.78, 13.04, 18.96]], "relaxed_positions_A": [[6.35, 8.01, 7.17], [2.1, 6.08, 7.15], [6.36, 1.52, 7.54], [2.1, 3.17, 7.53], [4.19, 7.02, 8.04], [8.45, 7.05, 8.04], [4.17, 18.75, 7.77], [8.43, 4.71, 7.77], [0.03, 0.02, 7.73], [4.28, 4.67, 7.73], [4.26, 2.34, 8.16], [0.02, 2.36, 8.16], [2.06, 7.97, 8.68], [6.31, 6.1, 8.67], [2.13, 1.18, 8.99], [6.38, 3.51, 8.98], [4.92, 7.91, 10.05], [0.66, 6.17, 10.05], [7.52, 8.16, 10.03], [3.28, 5.92, 10.03], [5.21, 1.23, 10.1], [0.96, 3.46, 10.1], [7.8, 1.49, 10.15], [3.55, 3.21, 10.15], [2.1, 8.08, 11.24], [6.35, 6.0, 11.23], [2.15, 1.5, 11.52], [6.4, 3.19, 11.52], [8.45, 7.04, 12.17], [4.2, 7.04, 12.17], [8.5, 0.0, 12.22], [4.25, 4.69, 12.22], [4.25, 0.0, 12.22], [8.5, 4.69, 12.22], [0.05, 2.35, 12.27], [4.3, 2.35, 12.27], [6.34, 7.93, 12.92], [2.09, 6.14, 12.92], [6.4, 1.28, 13.18], [2.15, 3.41, 13.18], [0.7, 7.92, 14.31], [4.94, 6.15, 14.26], [3.25, 8.1, 14.26], [7.52, 5.96, 14.28], [1.0, 1.23, 14.43], [5.25, 3.43, 14.36], [3.58, 1.49, 14.4], [7.84, 3.18, 14.38], [6.29, 8.05, 15.44], [2.1, 5.96, 15.49], [6.45, 1.57, 15.84], [2.19, 3.25, 15.76], [4.22, 7.07, 16.37], [8.48, 6.95, 16.39], [4.29, 0.07, 16.48], [8.47, 4.66, 16.38], [8.41, 0.05, 16.63], [4.28, 4.71, 16.37], [4.33, 2.4, 16.52], [0.1, 2.37, 16.55], [2.1, 7.95, 17.12], [6.33, 6.04, 17.1], [2.24, 1.39, 17.44], [6.44, 3.35, 17.67], [5.19, 8.06, 18.32], [0.88, 6.11, 18.55], [7.1, 6.9, 19.31], [3.76, 6.04, 18.56], [4.76, 1.2, 18.86], [0.83, 3.53, 18.58], [0.15, 1.24, 18.98], [3.87, 3.56, 18.64], [6.35, 17.39, 7.17], [2.1, 15.46, 7.15], [6.36, 10.9, 7.54], [2.1, 12.55, 7.53], [4.19, 16.4, 8.04], [8.45, 16.44, 8.04], [4.17, 9.37, 7.77], [8.43, 14.09, 7.77], [0.03, 9.4, 7.73], [4.28, 14.06, 7.73], [4.26, 11.72, 8.16], [0.02, 11.74, 8.16], [2.06, 17.35, 8.68], [6.31, 15.48, 8.67], [2.13, 10.56, 8.99], [6.38, 12.89, 8.98], [4.92, 17.29, 10.05], [0.66, 15.56, 10.05], [7.52, 17.55, 10.03], [3.28, 15.3, 10.03], [5.21, 10.62, 10.1], [0.96, 12.85, 10.1], [7.8, 10.87, 10.15], [3.55, 12.59, 10.15], [2.1, 17.46, 11.24], [6.35, 15.38, 11.23], [2.15, 10.88, 11.52], [6.4, 12.57, 11.52], [8.45, 16.42, 12.17], [4.2, 16.42, 12.17], [8.5, 9.38, 12.22], [4.25, 14.07, 12.22], [4.25, 9.38, 12.22], [8.5, 14.07, 12.22], [0.05, 11.73, 12.27], [4.3, 11.73, 12.27], [6.34, 17.31, 12.92], [2.09, 15.52, 12.92], [6.4, 10.66, 13.18], [2.15, 12.79, 13.18], [0.71, 17.32, 14.32], [4.92, 15.51, 14.36], [3.3, 17.52, 14.33], [7.54, 15.36, 14.29], [0.94, 10.65, 14.41], [5.15, 12.87, 14.48], [3.52, 10.88, 14.39], [7.79, 12.63, 14.39], [6.37, 17.64, 15.38], [2.15, 15.45, 15.58], [6.37, 10.93, 15.79], [2.17, 12.67, 15.83], [4.24, 16.51, 16.44], [8.43, 16.44, 16.4], [4.2, 9.41, 16.36], [0.13, 14.08, 16.47], [8.28, 9.29, 16.42], [4.14, 14.07, 16.82], [4.24, 11.7, 16.57], [-0.02, 11.72, 16.53], [2.0, 17.44, 17.28], [6.35, 15.4, 16.63], [1.94, 10.52, 17.14], [6.49, 12.96, 17.51], [3.75, 16.9, 18.81], [0.01, 15.52, 18.68], [6.27, 17.48, 18.17], [2.74, 14.38, 19.12], [5.57, 10.62, 18.39], [0.52, 12.81, 18.86], [8.22, 10.48, 18.64], [3.35, 11.37, 18.9], [2.61, 14.44, 31.33], [0.49, 16.31, 30.65], [2.62, 16.32, 29.39], [0.49, 14.44, 28.18], [6.88, 16.31, 27.04], [0.5, 16.32, 26.03], [2.62, 14.44, 24.86], [0.52, 16.33, 23.74], [2.58, 16.38, 22.45], [0.51, 14.48, 21.59], [6.95, 16.49, 20.29], [0.12, 17.75, 18.75], [6.86, 14.44, 31.33], [4.74, 16.31, 30.65], [6.87, 16.32, 29.39], [4.74, 14.44, 28.18], [2.63, 16.31, 27.04], [4.75, 16.32, 26.03], [6.87, 14.44, 24.86], [4.66, 16.31, 23.7], [6.85, 16.34, 22.71], [4.78, 14.47, 21.53], [1.85, 16.38, 19.95], [5.21, 15.31, 18.63], [2.61, 18.2, 31.33], [0.49, 1.3, 30.65], [2.62, 1.31, 29.39], [0.49, 18.19, 28.18], [6.88, 1.3, 27.04], [0.5, 1.31, 26.03], [2.62, 18.19, 24.86], [0.53, 1.25, 23.72], [2.63, 1.2, 22.18], [0.42, 18.22, 21.59], [6.72, 0.28, 19.94], [2.49, 2.22, 19.82], [6.86, 18.2, 31.33], [4.74, 1.3, 30.65], [6.87, 1.31, 29.39], [4.74, 18.19, 28.18], [2.63, 1.3, 27.04], [4.75, 1.31, 26.03], [6.87, 18.19, 24.86], [4.67, 1.25, 23.68], [6.83, 1.23, 22.41], [4.7, 18.11, 21.48], [2.46, -0.08, 19.37], [6.99, 2.64, 19.91], [2.61, 3.18, 31.33], [0.49, 5.05, 30.65], [2.62, 5.06, 29.39], [0.49, 3.18, 28.18], [6.88, 5.06, 27.04], [0.5, 5.06, 26.03], [2.62, 3.18, 24.86], [0.33, 5.08, 23.71], [2.6, 5.02, 22.61], [0.56, 3.12, 21.76], [8.02, 4.88, 20.0], [2.27, 4.84, 19.95], [6.86, 3.18, 31.33], [4.74, 5.05, 30.65], [6.87, 5.06, 29.39], [4.74, 3.18, 28.18], [2.63, 5.06, 27.04], [4.75, 5.06, 26.03], [6.87, 3.18, 24.86], [4.82, 5.07, 23.68], [6.81, 5.01, 22.13], [4.7, 3.14, 21.6], [2.38, 7.52, 19.66], [5.71, 4.82, 19.54], [2.61, 6.94, 31.33], [0.49, 8.8, 30.65], [2.62, 8.81, 29.39], [0.49, 6.93, 28.18], [6.88, 8.81, 27.04], [0.5, 8.81, 26.03], [2.62, 6.94, 24.86], [0.68, 8.8, 23.68], [2.66, 8.83, 21.96], [0.6, 6.93, 21.64], [6.66, 9.14, 19.84], [0.38, 8.35, 18.59], [6.86, 6.94, 31.33], [4.74, 8.8, 30.65], [6.87, 8.81, 29.39], [4.74, 6.93, 28.18], [2.63, 8.81, 27.04], [4.75, 8.81, 26.03], [6.87, 6.94, 24.86], [4.65, 8.77, 23.66], [6.9, 8.79, 22.5], [4.75, 6.93, 21.54], [1.82, 9.93, 19.62], [4.02, 9.22, 19.8], [2.61, 10.69, 31.33], [0.49, 12.55, 30.65], [2.62, 12.57, 29.39], [0.49, 10.69, 28.18], [6.88, 12.56, 27.04], [0.5, 12.56, 26.03], [2.62, 10.69, 24.86], [0.41, 12.59, 23.74], [2.63, 12.57, 22.84], [0.38, 10.7, 21.64], [6.94, 11.81, 19.91], [7.03, 14.11, 19.7], [6.86, 10.69, 31.33], [4.74, 12.55, 30.65], [6.87, 12.57, 29.39], [4.74, 10.69, 28.18], [2.63, 12.56, 27.04], [4.75, 12.56, 26.03], [6.87, 10.69, 24.86], [4.87, 12.62, 23.72], [6.9, 12.66, 22.35], [4.84, 10.78, 21.65], [2.39, 12.52, 20.49], [4.77, 12.96, 19.12]], "largest_force_eV_per_A": 0.081}, "notes_on_the_results": {"warnings": ["The joined cell has rearranged, moving an atom of Al in FeAl₃Si₂ by 1.5 Å and an atom of Ni in ThNi₂ by 2.7 Å, and another search could end elsewhere.", "Alone, the slab of ThNi₂ has rearranged, moving an atom of Ni by 2.9 Å. Its bare levels are that slab's, and the work is measured against it."]}, "run_times": ["structure search with the learned potential PET-MAD and D3 (264 atoms): 1,109 s on 16 vCPUs (AMD EPYC).", "r²SCAN+rVV10 relaxation of a slab in our DFT code, 7 runs (120 to 264 atoms): 122 to 3,370 s each on 16 vCPUs (AMD EPYC).", "r²SCAN+rVV10 single point of a slab in our DFT code, 3 runs (264 atoms): 343 to 506 s each on 60 vCPUs (AMD EPYC, Intel Xeon).", "r²SCAN+rVV10 single point of a slab in our DFT code, 4 runs (120 to 144 atoms): 79 to 463 s each on 16 vCPUs (AMD EPYC, Intel Xeon)."]}